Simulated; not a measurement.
{"series": "2 H, at the vacancy that O200 leaves in a stack of SiO₂ on Si(001) (model 3), and in stacks of the same bonding, by the channel's share of Ge", "what_changes": "the channel's share of Ge", "about": "These values are gathered from the members' own records, and the series may have further members that aren't given here. A pair of members is compared in the methods that have both. The methods disagree on it if two put it in opposite orders, each by more than any stated margin, and it's otherwise too close to tell if one is within that margin. Signs are counted likewise. A percentage is null where the mean size is within the margin. Agreement between methods doesn't show that they're right.", "quantities": [{"quantity": "the binding energy against the free atoms or radicals, in eV, with the Fermi level at mid-gap in the material that each member names", "methods_and_checks": [{"for": ["0%: a vacancy of O, with Si"], "about": "Plane-wave PAW DFT, with waves that fade out about a cutoff of 510 eV and end at 561, the one k-point (¼, ¼, ¼) and 0.01 eV of Gaussian smearing. The meta-GGA r²SCAN and the screened hybrid HSE06 each relaxed all the atoms, at a fixed lattice. The learned potential PET-MAD proposed the forms. Each defect is in its lowest held charge, and a group such as OH is whole unless a note says otherwise. A layer's band edges are calculated apart, in the same functional on a k-mesh, and lined up by the potential at its inner atoms. They are the bulk material's, and lack a thin layer's confinement, though a monolayer's are those of the lone sheet. A crystal's have r²SCAN's shift from spin–orbit coupling, which nothing else has, and a glass's lie in the tails of its bands. Against 10 measured activation energies of H₂'s reaction with dangling bonds and of the H's loss, with zero-point terms, HSE06 was 0.35 eV off on average (16% of their size). That missed our marks, but beat predicting no change between like cases. The others' mean misses were: HISS 0.36 eV (17%), r²SCAN 0.39 eV (18%). At the Si and Ge of a channel, its barriers counted from H₂ in the gas were on average 0.33 eV too low (21%), and its energies to free an H atom 0.48 eV too high (18%). Some of the measured barriers count from H₂ dissolved in the oxide, which could move that first error by 0.1 eV (6%) either way. Those are all in Si, SiGe, SiC or SiO₂, and no other material's, passivant's or step's energy was checked. r²SCAN's anharmonic X–H stretches were on average 2.6% from 12 measured ones, some of them on free surfaces. That failed our check, as it did no better between like cases than predicting no change. Against 10 measured levels of dangling bonds at Si and SiC under SiO₂, HSE06 was 0.58 eV off on average (28% of the gap). That failed our check, as it did no better between like cases than predicting no change. On Si its +1/0 levels were on average 0.31 eV too low (28%), and its 0/−1 levels 0.13 eV too high (12%). On SiC those of a C adatom over a second-layer C, which may not be the measured centre, were 2.01 eV too high (62%). Against 46 measured levels of main-group defects in bulk crystals, placed in the middle of such stacks' channels, HSE06 gave a value for 43, and was 0.13 eV off on average (7% of the gap). That missed our marks, but beat predicting no change between like cases. Against 24 measured levels of transition metals placed likewise, HSE06 was 0.18 eV off on average (13% of the gap). That passed our check. Against 9 measured levels in insulators, which are less surely assigned, HSE06 gave a value for 7, and was 0.54 eV off on average (8% of the insulator's calculated gap), mostly too low. That missed our marks, but beat predicting no change between like cases. Against 36 measured valence offsets at insulators, HSE06 was 0.73 eV off on average (36% of their size), mostly too low. That missed our marks, but beat predicting no change between like cases. HSE06's isotropic hyperfine couplings were a median of 22% from 9 measured ones. That missed our marks, but beat predicting no change between like cases. For SiO₂ on Si(001) (model 3), the HSE06 barrier for holes from Si into amorphous SiO₂, as a mean over its interfaces, is 0.69 eV (15%) under the median of 4 laboratories' measurements. For SiO₂ on Si(001) (model 3), the HSE06 barrier for electrons from the valence edge of Si into amorphous SiO₂, as a mean over its interfaces, is 0.55 eV (13%) under the median of 2 laboratories' measurements. On SiO₂ on Si(001) (model 3): The disorder of so small a cell leaves a built-in field of about 0.5 V/nm in the film, in HSE06, which shifts its levels with depth."}, {"for": ["25%: a vacancy of O, with Si₀.₇₅Ge₀.₂₅"], "about": "Plane-wave PAW DFT, with waves that fade out about a cutoff of 510 eV and end at 561, the one k-point (¼, ¼, ¼) and 0.01 eV of Gaussian smearing. The meta-GGA r²SCAN and the screened hybrid HSE06 each relaxed all the atoms, at a fixed lattice. The learned potential PET-MAD proposed the forms. Each defect is in its lowest held charge, and a group such as OH is whole unless a note says otherwise. A layer's band edges are calculated apart, in the same functional on a k-mesh, and lined up by the potential at its inner atoms. They are the bulk material's, and lack a thin layer's confinement, though a monolayer's are those of the lone sheet. A crystal's have r²SCAN's shift from spin–orbit coupling, which nothing else has, and a glass's lie in the tails of its bands. Against 10 measured activation energies of H₂'s reaction with dangling bonds and of the H's loss, with zero-point terms, HSE06 was 0.35 eV off on average (16% of their size). That missed our marks, but beat predicting no change between like cases. The others' mean misses were: HISS 0.36 eV (17%), r²SCAN 0.39 eV (18%). At the Si and Ge of a channel, its barriers counted from H₂ in the gas were on average 0.33 eV too low (21%), and its energies to free an H atom 0.48 eV too high (18%). Some of the measured barriers count from H₂ dissolved in the oxide, which could move that first error by 0.1 eV (6%) either way. Those are all in Si, SiGe, SiC or SiO₂, and no other material's, passivant's or step's energy was checked. r²SCAN's anharmonic X–H stretches were on average 2.6% from 12 measured ones, some of them on free surfaces. That failed our check, as it did no better between like cases than predicting no change. Against 10 measured levels of dangling bonds at Si and SiC under SiO₂, HSE06 was 0.58 eV off on average (28% of the gap). That failed our check, as it did no better between like cases than predicting no change. On Si its +1/0 levels were on average 0.31 eV too low (28%), and its 0/−1 levels 0.13 eV too high (12%). On SiC those of a C adatom over a second-layer C, which may not be the measured centre, were 2.01 eV too high (62%). Against 46 measured levels of main-group defects in bulk crystals, placed in the middle of such stacks' channels, HSE06 gave a value for 43, and was 0.13 eV off on average (7% of the gap). That missed our marks, but beat predicting no change between like cases. Against 24 measured levels of transition metals placed likewise, HSE06 was 0.18 eV off on average (13% of the gap). That passed our check. Against 9 measured levels in insulators, which are less surely assigned, HSE06 gave a value for 7, and was 0.54 eV off on average (8% of the insulator's calculated gap), mostly too low. That missed our marks, but beat predicting no change between like cases. Against 36 measured valence offsets at insulators, HSE06 was 0.73 eV off on average (36% of their size), mostly too low. That missed our marks, but beat predicting no change between like cases. HSE06's isotropic hyperfine couplings were a median of 22% from 9 measured ones. That missed our marks, but beat predicting no change between like cases. On SiO₂ on strained Si₀.₇₅Ge₀.₂₅(001): The disorder of so small a cell leaves a built-in field of about 0.5 V/nm in the film, in HSE06, which shifts its levels with depth. The alloy's order has two planes of pure Si and two of half Ge in turn, which a trend with depth will follow. The three planes beside interface 2 have no Ge."}, {"for": ["50%: a vacancy of O, with Si₀.₅Ge₀.₅"], "about": "Plane-wave PAW DFT, with waves that fade out about a cutoff of 510 eV and end at 561, the one k-point (¼, ¼, ¼) and 0.01 eV of Gaussian smearing. The meta-GGA r²SCAN and the screened hybrid HSE06 each relaxed all the atoms, at a fixed lattice. The learned potential PET-MAD proposed the forms. Each defect is in its lowest held charge, and a group such as OH is whole unless a note says otherwise. A layer's band edges are calculated apart, in the same functional on a k-mesh, and lined up by the potential at its inner atoms. They are the bulk material's, and lack a thin layer's confinement, though a monolayer's are those of the lone sheet. A crystal's have r²SCAN's shift from spin–orbit coupling, which nothing else has, and a glass's lie in the tails of its bands. Against 10 measured activation energies of H₂'s reaction with dangling bonds and of the H's loss, with zero-point terms, HSE06 was 0.35 eV off on average (16% of their size). That missed our marks, but beat predicting no change between like cases. The others' mean misses were: HISS 0.36 eV (17%), r²SCAN 0.39 eV (18%). At the Si and Ge of a channel, its barriers counted from H₂ in the gas were on average 0.33 eV too low (21%), and its energies to free an H atom 0.48 eV too high (18%). Some of the measured barriers count from H₂ dissolved in the oxide, which could move that first error by 0.1 eV (6%) either way. Those are all in Si, SiGe, SiC or SiO₂, and no other material's, passivant's or step's energy was checked. r²SCAN's anharmonic X–H stretches were on average 2.6% from 12 measured ones, some of them on free surfaces. That failed our check, as it did no better between like cases than predicting no change. Against 10 measured levels of dangling bonds at Si and SiC under SiO₂, HSE06 was 0.58 eV off on average (28% of the gap). That failed our check, as it did no better between like cases than predicting no change. On Si its +1/0 levels were on average 0.31 eV too low (28%), and its 0/−1 levels 0.13 eV too high (12%). On SiC those of a C adatom over a second-layer C, which may not be the measured centre, were 2.01 eV too high (62%). Against 46 measured levels of main-group defects in bulk crystals, placed in the middle of such stacks' channels, HSE06 gave a value for 43, and was 0.13 eV off on average (7% of the gap). That missed our marks, but beat predicting no change between like cases. Against 24 measured levels of transition metals placed likewise, HSE06 was 0.18 eV off on average (13% of the gap). That passed our check. Against 9 measured levels in insulators, which are less surely assigned, HSE06 gave a value for 7, and was 0.54 eV off on average (8% of the insulator's calculated gap), mostly too low. That missed our marks, but beat predicting no change between like cases. Against 36 measured valence offsets at insulators, HSE06 was 0.73 eV off on average (36% of their size), mostly too low. That missed our marks, but beat predicting no change between like cases. HSE06's isotropic hyperfine couplings were a median of 22% from 9 measured ones. That missed our marks, but beat predicting no change between like cases. For SiO₂ on strained Si₀.₅Ge₀.₅(001), the HSE06 barrier for electrons from Si₀.₅Ge₀.₅ into amorphous SiO₂, as a mean over its interfaces, is 0.70 eV (23%) under one laboratory's measurement. On SiO₂ on strained Si₀.₅Ge₀.₅(001): The disorder of so small a cell leaves a built-in field of about 0.5 V/nm in the film, in HSE06, which shifts its levels with depth."}], "members": [{"member": "0%: a vacancy of O, with Si", "note": "In HSE06's charge +2 the passivant has left the vacancy's neighbours, and bonds only to O174 and O208. That charge's energies and levels are those of the open vacancy with the passivant beside it. In HSE06's charge +1 the passivant has left the vacancy's neighbours, and bonds only to O174 and O208. That charge's energies and levels are those of the open vacancy with the passivant beside it. Bare: In charge 0 the atoms ended in different forms in HSE06 and r²SCAN, so part of their difference is one of structure.", "HSE06": 5.17, "HISS": 5.35, "r²SCAN": 5.44}, {"member": "25%: a vacancy of O, with Si₀.₇₅Ge₀.₂₅", "note": "In HSE06's charge +2 the passivant has left the vacancy's neighbours, and bonds only to O174 and O208. That charge's energies and levels are those of the open vacancy with the passivant beside it. In HSE06's charge +1 the passivant has left the vacancy's neighbours, and bonds only to O174 and O208. That charge's energies and levels are those of the open vacancy with the passivant beside it.", "HSE06": 5.22, "HISS": 5.51, "r²SCAN": 5.39}, {"member": "50%: a vacancy of O, with Si₀.₅Ge₀.₅", "HSE06": 5.19, "HISS": 5.5, "r²SCAN": 5.38}], "agreement": {"margin": 0.05, "all methods": {"on_each_member's_sign": {"agree": 3, "disagree": 0}, "on_each_pair's_order": {"agree": 0, "disagree": 1, "too_close_to_tell": 2}}, "HISS against HSE06": {"on_each_member's_sign": {"agree": 3, "disagree": 0}, "on_each_pair's_order": {"agree": 0, "disagree": 0, "too_close_to_tell": 3}, "mean_difference": 0.26, "mean_absolute_difference_as_percent_of_the_mean_size": 5.0, "mean_absolute_difference_in_changes_between_members_as_percent_of_their_mean_size": null}, "r²SCAN against HSE06": {"on_each_member's_sign": {"agree": 3, "disagree": 0}, "on_each_pair's_order": {"agree": 0, "disagree": 0, "too_close_to_tell": 3}, "mean_difference": 0.21, "mean_absolute_difference_as_percent_of_the_mean_size": 4.0, "mean_absolute_difference_in_changes_between_members_as_percent_of_their_mean_size": null}}}, {"quantity": "the energy that passivation takes up, in eV, with atoms exchanged with their elements and the Fermi level at mid-gap in the material that each member names", "methods_and_checks": [{"for": ["0%: a vacancy of O, with Si"], "about": "Plane-wave PAW DFT, with waves that fade out about a cutoff of 510 eV and end at 561, the one k-point (¼, ¼, ¼) and 0.01 eV of Gaussian smearing. The meta-GGA r²SCAN and the screened hybrid HSE06 each relaxed all the atoms, at a fixed lattice. The learned potential PET-MAD proposed the forms. Each defect is in its lowest held charge, and a group such as OH is whole unless a note says otherwise. A layer's band edges are calculated apart, in the same functional on a k-mesh, and lined up by the potential at its inner atoms. They are the bulk material's, and lack a thin layer's confinement, though a monolayer's are those of the lone sheet. A crystal's have r²SCAN's shift from spin–orbit coupling, which nothing else has, and a glass's lie in the tails of its bands. Against 10 measured activation energies of H₂'s reaction with dangling bonds and of the H's loss, with zero-point terms, HSE06 was 0.35 eV off on average (16% of their size). That missed our marks, but beat predicting no change between like cases. The others' mean misses were: HISS 0.36 eV (17%), r²SCAN 0.39 eV (18%). At the Si and Ge of a channel, its barriers counted from H₂ in the gas were on average 0.33 eV too low (21%), and its energies to free an H atom 0.48 eV too high (18%). Some of the measured barriers count from H₂ dissolved in the oxide, which could move that first error by 0.1 eV (6%) either way. Those are all in Si, SiGe, SiC or SiO₂, and no other material's, passivant's or step's energy was checked. r²SCAN's anharmonic X–H stretches were on average 2.6% from 12 measured ones, some of them on free surfaces. That failed our check, as it did no better between like cases than predicting no change. Against 10 measured levels of dangling bonds at Si and SiC under SiO₂, HSE06 was 0.58 eV off on average (28% of the gap). That failed our check, as it did no better between like cases than predicting no change. On Si its +1/0 levels were on average 0.31 eV too low (28%), and its 0/−1 levels 0.13 eV too high (12%). On SiC those of a C adatom over a second-layer C, which may not be the measured centre, were 2.01 eV too high (62%). Against 46 measured levels of main-group defects in bulk crystals, placed in the middle of such stacks' channels, HSE06 gave a value for 43, and was 0.13 eV off on average (7% of the gap). That missed our marks, but beat predicting no change between like cases. Against 24 measured levels of transition metals placed likewise, HSE06 was 0.18 eV off on average (13% of the gap). That passed our check. Against 9 measured levels in insulators, which are less surely assigned, HSE06 gave a value for 7, and was 0.54 eV off on average (8% of the insulator's calculated gap), mostly too low. That missed our marks, but beat predicting no change between like cases. Against 36 measured valence offsets at insulators, HSE06 was 0.73 eV off on average (36% of their size), mostly too low. That missed our marks, but beat predicting no change between like cases. HSE06's isotropic hyperfine couplings were a median of 22% from 9 measured ones. That missed our marks, but beat predicting no change between like cases. For SiO₂ on Si(001) (model 3), the HSE06 barrier for holes from Si into amorphous SiO₂, as a mean over its interfaces, is 0.69 eV (15%) under the median of 4 laboratories' measurements. For SiO₂ on Si(001) (model 3), the HSE06 barrier for electrons from the valence edge of Si into amorphous SiO₂, as a mean over its interfaces, is 0.55 eV (13%) under the median of 2 laboratories' measurements. On SiO₂ on Si(001) (model 3): The disorder of so small a cell leaves a built-in field of about 0.5 V/nm in the film, in HSE06, which shifts its levels with depth."}, {"for": ["25%: a vacancy of O, with Si₀.₇₅Ge₀.₂₅"], "about": "Plane-wave PAW DFT, with waves that fade out about a cutoff of 510 eV and end at 561, the one k-point (¼, ¼, ¼) and 0.01 eV of Gaussian smearing. The meta-GGA r²SCAN and the screened hybrid HSE06 each relaxed all the atoms, at a fixed lattice. The learned potential PET-MAD proposed the forms. Each defect is in its lowest held charge, and a group such as OH is whole unless a note says otherwise. A layer's band edges are calculated apart, in the same functional on a k-mesh, and lined up by the potential at its inner atoms. They are the bulk material's, and lack a thin layer's confinement, though a monolayer's are those of the lone sheet. A crystal's have r²SCAN's shift from spin–orbit coupling, which nothing else has, and a glass's lie in the tails of its bands. Against 10 measured activation energies of H₂'s reaction with dangling bonds and of the H's loss, with zero-point terms, HSE06 was 0.35 eV off on average (16% of their size). That missed our marks, but beat predicting no change between like cases. The others' mean misses were: HISS 0.36 eV (17%), r²SCAN 0.39 eV (18%). At the Si and Ge of a channel, its barriers counted from H₂ in the gas were on average 0.33 eV too low (21%), and its energies to free an H atom 0.48 eV too high (18%). Some of the measured barriers count from H₂ dissolved in the oxide, which could move that first error by 0.1 eV (6%) either way. Those are all in Si, SiGe, SiC or SiO₂, and no other material's, passivant's or step's energy was checked. r²SCAN's anharmonic X–H stretches were on average 2.6% from 12 measured ones, some of them on free surfaces. That failed our check, as it did no better between like cases than predicting no change. Against 10 measured levels of dangling bonds at Si and SiC under SiO₂, HSE06 was 0.58 eV off on average (28% of the gap). That failed our check, as it did no better between like cases than predicting no change. On Si its +1/0 levels were on average 0.31 eV too low (28%), and its 0/−1 levels 0.13 eV too high (12%). On SiC those of a C adatom over a second-layer C, which may not be the measured centre, were 2.01 eV too high (62%). Against 46 measured levels of main-group defects in bulk crystals, placed in the middle of such stacks' channels, HSE06 gave a value for 43, and was 0.13 eV off on average (7% of the gap). That missed our marks, but beat predicting no change between like cases. Against 24 measured levels of transition metals placed likewise, HSE06 was 0.18 eV off on average (13% of the gap). That passed our check. Against 9 measured levels in insulators, which are less surely assigned, HSE06 gave a value for 7, and was 0.54 eV off on average (8% of the insulator's calculated gap), mostly too low. That missed our marks, but beat predicting no change between like cases. Against 36 measured valence offsets at insulators, HSE06 was 0.73 eV off on average (36% of their size), mostly too low. That missed our marks, but beat predicting no change between like cases. HSE06's isotropic hyperfine couplings were a median of 22% from 9 measured ones. That missed our marks, but beat predicting no change between like cases. On SiO₂ on strained Si₀.₇₅Ge₀.₂₅(001): The disorder of so small a cell leaves a built-in field of about 0.5 V/nm in the film, in HSE06, which shifts its levels with depth. The alloy's order has two planes of pure Si and two of half Ge in turn, which a trend with depth will follow. The three planes beside interface 2 have no Ge."}, {"for": ["50%: a vacancy of O, with Si₀.₅Ge₀.₅"], "about": "Plane-wave PAW DFT, with waves that fade out about a cutoff of 510 eV and end at 561, the one k-point (¼, ¼, ¼) and 0.01 eV of Gaussian smearing. The meta-GGA r²SCAN and the screened hybrid HSE06 each relaxed all the atoms, at a fixed lattice. The learned potential PET-MAD proposed the forms. Each defect is in its lowest held charge, and a group such as OH is whole unless a note says otherwise. A layer's band edges are calculated apart, in the same functional on a k-mesh, and lined up by the potential at its inner atoms. They are the bulk material's, and lack a thin layer's confinement, though a monolayer's are those of the lone sheet. A crystal's have r²SCAN's shift from spin–orbit coupling, which nothing else has, and a glass's lie in the tails of its bands. Against 10 measured activation energies of H₂'s reaction with dangling bonds and of the H's loss, with zero-point terms, HSE06 was 0.35 eV off on average (16% of their size). That missed our marks, but beat predicting no change between like cases. The others' mean misses were: HISS 0.36 eV (17%), r²SCAN 0.39 eV (18%). At the Si and Ge of a channel, its barriers counted from H₂ in the gas were on average 0.33 eV too low (21%), and its energies to free an H atom 0.48 eV too high (18%). Some of the measured barriers count from H₂ dissolved in the oxide, which could move that first error by 0.1 eV (6%) either way. Those are all in Si, SiGe, SiC or SiO₂, and no other material's, passivant's or step's energy was checked. r²SCAN's anharmonic X–H stretches were on average 2.6% from 12 measured ones, some of them on free surfaces. That failed our check, as it did no better between like cases than predicting no change. Against 10 measured levels of dangling bonds at Si and SiC under SiO₂, HSE06 was 0.58 eV off on average (28% of the gap). That failed our check, as it did no better between like cases than predicting no change. On Si its +1/0 levels were on average 0.31 eV too low (28%), and its 0/−1 levels 0.13 eV too high (12%). On SiC those of a C adatom over a second-layer C, which may not be the measured centre, were 2.01 eV too high (62%). Against 46 measured levels of main-group defects in bulk crystals, placed in the middle of such stacks' channels, HSE06 gave a value for 43, and was 0.13 eV off on average (7% of the gap). That missed our marks, but beat predicting no change between like cases. Against 24 measured levels of transition metals placed likewise, HSE06 was 0.18 eV off on average (13% of the gap). That passed our check. Against 9 measured levels in insulators, which are less surely assigned, HSE06 gave a value for 7, and was 0.54 eV off on average (8% of the insulator's calculated gap), mostly too low. That missed our marks, but beat predicting no change between like cases. Against 36 measured valence offsets at insulators, HSE06 was 0.73 eV off on average (36% of their size), mostly too low. That missed our marks, but beat predicting no change between like cases. HSE06's isotropic hyperfine couplings were a median of 22% from 9 measured ones. That missed our marks, but beat predicting no change between like cases. For SiO₂ on strained Si₀.₅Ge₀.₅(001), the HSE06 barrier for electrons from Si₀.₅Ge₀.₅ into amorphous SiO₂, as a mean over its interfaces, is 0.70 eV (23%) under one laboratory's measurement. On SiO₂ on strained Si₀.₅Ge₀.₅(001): The disorder of so small a cell leaves a built-in field of about 0.5 V/nm in the film, in HSE06, which shifts its levels with depth."}], "members": [{"member": "0%: a vacancy of O, with Si", "note": "In HSE06's charge +2 the passivant has left the vacancy's neighbours, and bonds only to O174 and O208. That charge's energies and levels are those of the open vacancy with the passivant beside it. In HSE06's charge +1 the passivant has left the vacancy's neighbours, and bonds only to O174 and O208. That charge's energies and levels are those of the open vacancy with the passivant beside it. Bare: In charge 0 the atoms ended in different forms in HSE06 and r²SCAN, so part of their difference is one of structure.", "HSE06": -0.64, "HISS": -0.83, "r²SCAN": -0.77}, {"member": "25%: a vacancy of O, with Si₀.₇₅Ge₀.₂₅", "note": "In HSE06's charge +2 the passivant has left the vacancy's neighbours, and bonds only to O174 and O208. That charge's energies and levels are those of the open vacancy with the passivant beside it. In HSE06's charge +1 the passivant has left the vacancy's neighbours, and bonds only to O174 and O208. That charge's energies and levels are those of the open vacancy with the passivant beside it.", "HSE06": -0.69, "HISS": -0.99, "r²SCAN": -0.73}, {"member": "50%: a vacancy of O, with Si₀.₅Ge₀.₅", "HSE06": -0.66, "HISS": -0.98, "r²SCAN": -0.71}], "agreement": {"margin": 0.05, "all methods": {"on_each_member's_sign": {"agree": 3, "disagree": 0}, "on_each_pair's_order": {"agree": 0, "disagree": 1, "too_close_to_tell": 2}}, "HISS against HSE06": {"on_each_member's_sign": {"agree": 3, "disagree": 0}, "on_each_pair's_order": {"agree": 0, "disagree": 0, "too_close_to_tell": 3}, "mean_difference": -0.27, "mean_absolute_difference_as_percent_of_the_mean_size": 40.7, "mean_absolute_difference_in_changes_between_members_as_percent_of_their_mean_size": null}, "r²SCAN against HSE06": {"on_each_member's_sign": {"agree": 3, "disagree": 0}, "on_each_pair's_order": {"agree": 0, "disagree": 0, "too_close_to_tell": 3}, "mean_difference": -0.0733, "mean_absolute_difference_as_percent_of_the_mean_size": 11.1, "mean_absolute_difference_in_changes_between_members_as_percent_of_their_mean_size": null}}}, {"quantity": "the level +2/+1 with the passivant, in eV over the valence edge of the material that each member names", "methods_and_checks": [{"for": ["0%: a vacancy of O, with Si"], "about": "Plane-wave PAW DFT, with waves that fade out about a cutoff of 510 eV and end at 561, the one k-point (¼, ¼, ¼) and 0.01 eV of Gaussian smearing. The meta-GGA r²SCAN and the screened hybrid HSE06 each relaxed all the atoms, at a fixed lattice. The learned potential PET-MAD proposed the forms. Each defect is in its lowest held charge, and a group such as OH is whole unless a note says otherwise. A layer's band edges are calculated apart, in the same functional on a k-mesh, and lined up by the potential at its inner atoms. They are the bulk material's, and lack a thin layer's confinement, though a monolayer's are those of the lone sheet. A crystal's have r²SCAN's shift from spin–orbit coupling, which nothing else has, and a glass's lie in the tails of its bands. Against 10 measured activation energies of H₂'s reaction with dangling bonds and of the H's loss, with zero-point terms, HSE06 was 0.35 eV off on average (16% of their size). That missed our marks, but beat predicting no change between like cases. The others' mean misses were: HISS 0.36 eV (17%), r²SCAN 0.39 eV (18%). At the Si and Ge of a channel, its barriers counted from H₂ in the gas were on average 0.33 eV too low (21%), and its energies to free an H atom 0.48 eV too high (18%). Some of the measured barriers count from H₂ dissolved in the oxide, which could move that first error by 0.1 eV (6%) either way. Those are all in Si, SiGe, SiC or SiO₂, and no other material's, passivant's or step's energy was checked. r²SCAN's anharmonic X–H stretches were on average 2.6% from 12 measured ones, some of them on free surfaces. That failed our check, as it did no better between like cases than predicting no change. Against 10 measured levels of dangling bonds at Si and SiC under SiO₂, HSE06 was 0.58 eV off on average (28% of the gap). That failed our check, as it did no better between like cases than predicting no change. On Si its +1/0 levels were on average 0.31 eV too low (28%), and its 0/−1 levels 0.13 eV too high (12%). On SiC those of a C adatom over a second-layer C, which may not be the measured centre, were 2.01 eV too high (62%). Against 46 measured levels of main-group defects in bulk crystals, placed in the middle of such stacks' channels, HSE06 gave a value for 43, and was 0.13 eV off on average (7% of the gap). That missed our marks, but beat predicting no change between like cases. Against 24 measured levels of transition metals placed likewise, HSE06 was 0.18 eV off on average (13% of the gap). That passed our check. Against 9 measured levels in insulators, which are less surely assigned, HSE06 gave a value for 7, and was 0.54 eV off on average (8% of the insulator's calculated gap), mostly too low. That missed our marks, but beat predicting no change between like cases. Against 36 measured valence offsets at insulators, HSE06 was 0.73 eV off on average (36% of their size), mostly too low. That missed our marks, but beat predicting no change between like cases. HSE06's isotropic hyperfine couplings were a median of 22% from 9 measured ones. That missed our marks, but beat predicting no change between like cases. For SiO₂ on Si(001) (model 3), the HSE06 barrier for holes from Si into amorphous SiO₂, as a mean over its interfaces, is 0.69 eV (15%) under the median of 4 laboratories' measurements. For SiO₂ on Si(001) (model 3), the HSE06 barrier for electrons from the valence edge of Si into amorphous SiO₂, as a mean over its interfaces, is 0.55 eV (13%) under the median of 2 laboratories' measurements. On SiO₂ on Si(001) (model 3): The disorder of so small a cell leaves a built-in field of about 0.5 V/nm in the film, in HSE06, which shifts its levels with depth."}, {"for": ["25%: a vacancy of O, with Si₀.₇₅Ge₀.₂₅"], "about": "Plane-wave PAW DFT, with waves that fade out about a cutoff of 510 eV and end at 561, the one k-point (¼, ¼, ¼) and 0.01 eV of Gaussian smearing. The meta-GGA r²SCAN and the screened hybrid HSE06 each relaxed all the atoms, at a fixed lattice. The learned potential PET-MAD proposed the forms. Each defect is in its lowest held charge, and a group such as OH is whole unless a note says otherwise. A layer's band edges are calculated apart, in the same functional on a k-mesh, and lined up by the potential at its inner atoms. They are the bulk material's, and lack a thin layer's confinement, though a monolayer's are those of the lone sheet. A crystal's have r²SCAN's shift from spin–orbit coupling, which nothing else has, and a glass's lie in the tails of its bands. Against 10 measured activation energies of H₂'s reaction with dangling bonds and of the H's loss, with zero-point terms, HSE06 was 0.35 eV off on average (16% of their size). That missed our marks, but beat predicting no change between like cases. The others' mean misses were: HISS 0.36 eV (17%), r²SCAN 0.39 eV (18%). At the Si and Ge of a channel, its barriers counted from H₂ in the gas were on average 0.33 eV too low (21%), and its energies to free an H atom 0.48 eV too high (18%). Some of the measured barriers count from H₂ dissolved in the oxide, which could move that first error by 0.1 eV (6%) either way. Those are all in Si, SiGe, SiC or SiO₂, and no other material's, passivant's or step's energy was checked. r²SCAN's anharmonic X–H stretches were on average 2.6% from 12 measured ones, some of them on free surfaces. That failed our check, as it did no better between like cases than predicting no change. Against 10 measured levels of dangling bonds at Si and SiC under SiO₂, HSE06 was 0.58 eV off on average (28% of the gap). That failed our check, as it did no better between like cases than predicting no change. On Si its +1/0 levels were on average 0.31 eV too low (28%), and its 0/−1 levels 0.13 eV too high (12%). On SiC those of a C adatom over a second-layer C, which may not be the measured centre, were 2.01 eV too high (62%). Against 46 measured levels of main-group defects in bulk crystals, placed in the middle of such stacks' channels, HSE06 gave a value for 43, and was 0.13 eV off on average (7% of the gap). That missed our marks, but beat predicting no change between like cases. Against 24 measured levels of transition metals placed likewise, HSE06 was 0.18 eV off on average (13% of the gap). That passed our check. Against 9 measured levels in insulators, which are less surely assigned, HSE06 gave a value for 7, and was 0.54 eV off on average (8% of the insulator's calculated gap), mostly too low. That missed our marks, but beat predicting no change between like cases. Against 36 measured valence offsets at insulators, HSE06 was 0.73 eV off on average (36% of their size), mostly too low. That missed our marks, but beat predicting no change between like cases. HSE06's isotropic hyperfine couplings were a median of 22% from 9 measured ones. That missed our marks, but beat predicting no change between like cases. On SiO₂ on strained Si₀.₇₅Ge₀.₂₅(001): The disorder of so small a cell leaves a built-in field of about 0.5 V/nm in the film, in HSE06, which shifts its levels with depth. The alloy's order has two planes of pure Si and two of half Ge in turn, which a trend with depth will follow. The three planes beside interface 2 have no Ge."}], "members": [{"member": "0%: a vacancy of O, with Si", "note": "In HSE06 these two charges are never the lowest together. In HSE06's charge +2 the passivant has left the vacancy's neighbours, and bonds only to O174 and O208. That charge's energies and levels are those of the open vacancy with the passivant beside it. In HSE06's charge +1 the passivant has left the vacancy's neighbours, and bonds only to O174 and O208. That charge's energies and levels are those of the open vacancy with the passivant beside it. Bare: In charge 0 the atoms ended in different forms in HSE06 and r²SCAN, so part of their difference is one of structure.", "HSE06": 0.61, "HISS": 0.79, "TASK": 0.27, "r²SCAN": 0.28}, {"member": "25%: a vacancy of O, with Si₀.₇₅Ge₀.₂₅", "note": "In HSE06 these two charges are never the lowest together. In HSE06's charge +2 the passivant has left the vacancy's neighbours, and bonds only to O174 and O208. That charge's energies and levels are those of the open vacancy with the passivant beside it. In HSE06's charge +1 the passivant has left the vacancy's neighbours, and bonds only to O174 and O208. That charge's energies and levels are those of the open vacancy with the passivant beside it.", "HSE06": 0.37, "HISS": 0.54, "TASK": 0.04, "r²SCAN": 0.05}], "agreement": {"margin": 0.05, "HISS against HSE06": {"on_each_member's_sign": {"agree": 2, "disagree": 0}, "on_each_pair's_order": {"agree": 1, "disagree": 0}, "mean_difference": 0.175, "mean_absolute_difference_as_percent_of_the_mean_size": 35.7, "mean_absolute_difference_in_changes_between_members_as_percent_of_their_mean_size": 4.2}, "TASK against HSE06": {"on_each_member's_sign": {"agree": 1, "disagree": 0, "too_close_to_tell": 1}, "on_each_pair's_order": {"agree": 1, "disagree": 0}, "mean_difference": -0.335, "mean_absolute_difference_as_percent_of_the_mean_size": 68.4, "mean_absolute_difference_in_changes_between_members_as_percent_of_their_mean_size": 4.2}, "r²SCAN against HSE06": {"on_each_member's_sign": {"agree": 1, "disagree": 0, "too_close_to_tell": 1}, "on_each_pair's_order": {"agree": 1, "disagree": 0}, "mean_difference": -0.325, "mean_absolute_difference_as_percent_of_the_mean_size": 66.3, "mean_absolute_difference_in_changes_between_members_as_percent_of_their_mean_size": 4.2}}}, {"quantity": "the level +2/0 with the passivant, in eV over the valence edge of the material that each member names", "methods_and_checks": [{"for": ["0%: a vacancy of O, with Si"], "about": "Plane-wave PAW DFT, with waves that fade out about a cutoff of 510 eV and end at 561, the one k-point (¼, ¼, ¼) and 0.01 eV of Gaussian smearing. The meta-GGA r²SCAN and the screened hybrid HSE06 each relaxed all the atoms, at a fixed lattice. The learned potential PET-MAD proposed the forms. Each defect is in its lowest held charge, and a group such as OH is whole unless a note says otherwise. A layer's band edges are calculated apart, in the same functional on a k-mesh, and lined up by the potential at its inner atoms. They are the bulk material's, and lack a thin layer's confinement, though a monolayer's are those of the lone sheet. A crystal's have r²SCAN's shift from spin–orbit coupling, which nothing else has, and a glass's lie in the tails of its bands. Against 10 measured activation energies of H₂'s reaction with dangling bonds and of the H's loss, with zero-point terms, HSE06 was 0.35 eV off on average (16% of their size). That missed our marks, but beat predicting no change between like cases. The others' mean misses were: HISS 0.36 eV (17%), r²SCAN 0.39 eV (18%). At the Si and Ge of a channel, its barriers counted from H₂ in the gas were on average 0.33 eV too low (21%), and its energies to free an H atom 0.48 eV too high (18%). Some of the measured barriers count from H₂ dissolved in the oxide, which could move that first error by 0.1 eV (6%) either way. Those are all in Si, SiGe, SiC or SiO₂, and no other material's, passivant's or step's energy was checked. r²SCAN's anharmonic X–H stretches were on average 2.6% from 12 measured ones, some of them on free surfaces. That failed our check, as it did no better between like cases than predicting no change. Against 10 measured levels of dangling bonds at Si and SiC under SiO₂, HSE06 was 0.58 eV off on average (28% of the gap). That failed our check, as it did no better between like cases than predicting no change. On Si its +1/0 levels were on average 0.31 eV too low (28%), and its 0/−1 levels 0.13 eV too high (12%). On SiC those of a C adatom over a second-layer C, which may not be the measured centre, were 2.01 eV too high (62%). Against 46 measured levels of main-group defects in bulk crystals, placed in the middle of such stacks' channels, HSE06 gave a value for 43, and was 0.13 eV off on average (7% of the gap). That missed our marks, but beat predicting no change between like cases. Against 24 measured levels of transition metals placed likewise, HSE06 was 0.18 eV off on average (13% of the gap). That passed our check. Against 9 measured levels in insulators, which are less surely assigned, HSE06 gave a value for 7, and was 0.54 eV off on average (8% of the insulator's calculated gap), mostly too low. That missed our marks, but beat predicting no change between like cases. Against 36 measured valence offsets at insulators, HSE06 was 0.73 eV off on average (36% of their size), mostly too low. That missed our marks, but beat predicting no change between like cases. HSE06's isotropic hyperfine couplings were a median of 22% from 9 measured ones. That missed our marks, but beat predicting no change between like cases. For SiO₂ on Si(001) (model 3), the HSE06 barrier for holes from Si into amorphous SiO₂, as a mean over its interfaces, is 0.69 eV (15%) under the median of 4 laboratories' measurements. For SiO₂ on Si(001) (model 3), the HSE06 barrier for electrons from the valence edge of Si into amorphous SiO₂, as a mean over its interfaces, is 0.55 eV (13%) under the median of 2 laboratories' measurements. On SiO₂ on Si(001) (model 3): The disorder of so small a cell leaves a built-in field of about 0.5 V/nm in the film, in HSE06, which shifts its levels with depth."}, {"for": ["25%: a vacancy of O, with Si₀.₇₅Ge₀.₂₅"], "about": "Plane-wave PAW DFT, with waves that fade out about a cutoff of 510 eV and end at 561, the one k-point (¼, ¼, ¼) and 0.01 eV of Gaussian smearing. The meta-GGA r²SCAN and the screened hybrid HSE06 each relaxed all the atoms, at a fixed lattice. The learned potential PET-MAD proposed the forms. Each defect is in its lowest held charge, and a group such as OH is whole unless a note says otherwise. A layer's band edges are calculated apart, in the same functional on a k-mesh, and lined up by the potential at its inner atoms. They are the bulk material's, and lack a thin layer's confinement, though a monolayer's are those of the lone sheet. A crystal's have r²SCAN's shift from spin–orbit coupling, which nothing else has, and a glass's lie in the tails of its bands. Against 10 measured activation energies of H₂'s reaction with dangling bonds and of the H's loss, with zero-point terms, HSE06 was 0.35 eV off on average (16% of their size). That missed our marks, but beat predicting no change between like cases. The others' mean misses were: HISS 0.36 eV (17%), r²SCAN 0.39 eV (18%). At the Si and Ge of a channel, its barriers counted from H₂ in the gas were on average 0.33 eV too low (21%), and its energies to free an H atom 0.48 eV too high (18%). Some of the measured barriers count from H₂ dissolved in the oxide, which could move that first error by 0.1 eV (6%) either way. Those are all in Si, SiGe, SiC or SiO₂, and no other material's, passivant's or step's energy was checked. r²SCAN's anharmonic X–H stretches were on average 2.6% from 12 measured ones, some of them on free surfaces. That failed our check, as it did no better between like cases than predicting no change. Against 10 measured levels of dangling bonds at Si and SiC under SiO₂, HSE06 was 0.58 eV off on average (28% of the gap). That failed our check, as it did no better between like cases than predicting no change. On Si its +1/0 levels were on average 0.31 eV too low (28%), and its 0/−1 levels 0.13 eV too high (12%). On SiC those of a C adatom over a second-layer C, which may not be the measured centre, were 2.01 eV too high (62%). Against 46 measured levels of main-group defects in bulk crystals, placed in the middle of such stacks' channels, HSE06 gave a value for 43, and was 0.13 eV off on average (7% of the gap). That missed our marks, but beat predicting no change between like cases. Against 24 measured levels of transition metals placed likewise, HSE06 was 0.18 eV off on average (13% of the gap). That passed our check. Against 9 measured levels in insulators, which are less surely assigned, HSE06 gave a value for 7, and was 0.54 eV off on average (8% of the insulator's calculated gap), mostly too low. That missed our marks, but beat predicting no change between like cases. Against 36 measured valence offsets at insulators, HSE06 was 0.73 eV off on average (36% of their size), mostly too low. That missed our marks, but beat predicting no change between like cases. HSE06's isotropic hyperfine couplings were a median of 22% from 9 measured ones. That missed our marks, but beat predicting no change between like cases. On SiO₂ on strained Si₀.₇₅Ge₀.₂₅(001): The disorder of so small a cell leaves a built-in field of about 0.5 V/nm in the film, in HSE06, which shifts its levels with depth. The alloy's order has two planes of pure Si and two of half Ge in turn, which a trend with depth will follow. The three planes beside interface 2 have no Ge."}], "members": [{"member": "0%: a vacancy of O, with Si", "note": "In HSE06's charge +2 the passivant has left the vacancy's neighbours, and bonds only to O174 and O208. That charge's energies and levels are those of the open vacancy with the passivant beside it. In HSE06's charge +1 the passivant has left the vacancy's neighbours, and bonds only to O174 and O208. That charge's energies and levels are those of the open vacancy with the passivant beside it. Bare: In charge 0 the atoms ended in different forms in HSE06 and r²SCAN, so part of their difference is one of structure.", "HSE06": -1.11, "HISS": -1.1, "TASK": -1.83, "r²SCAN": -1.44}, {"member": "25%: a vacancy of O, with Si₀.₇₅Ge₀.₂₅", "note": "In HSE06's charge +2 the passivant has left the vacancy's neighbours, and bonds only to O174 and O208. That charge's energies and levels are those of the open vacancy with the passivant beside it. In HSE06's charge +1 the passivant has left the vacancy's neighbours, and bonds only to O174 and O208. That charge's energies and levels are those of the open vacancy with the passivant beside it.", "HSE06": -1.38, "HISS": -1.4, "TASK": -2.1, "r²SCAN": -1.69}], "agreement": {"margin": 0.05, "HISS against HSE06": {"on_each_member's_sign": {"agree": 2, "disagree": 0}, "on_each_pair's_order": {"agree": 1, "disagree": 0}, "mean_difference": -0.005, "mean_absolute_difference_as_percent_of_the_mean_size": 1.2, "mean_absolute_difference_in_changes_between_members_as_percent_of_their_mean_size": 11.1}, "TASK against HSE06": {"on_each_member's_sign": {"agree": 2, "disagree": 0}, "on_each_pair's_order": {"agree": 1, "disagree": 0}, "mean_difference": -0.72, "mean_absolute_difference_as_percent_of_the_mean_size": 57.8, "mean_absolute_difference_in_changes_between_members_as_percent_of_their_mean_size": 0.0}, "r²SCAN against HSE06": {"on_each_member's_sign": {"agree": 2, "disagree": 0}, "on_each_pair's_order": {"agree": 1, "disagree": 0}, "mean_difference": -0.32, "mean_absolute_difference_as_percent_of_the_mean_size": 25.7, "mean_absolute_difference_in_changes_between_members_as_percent_of_their_mean_size": 7.4}}}, {"quantity": "the level +1/0 with the passivant, in eV over the valence edge of the material that each member names", "methods_and_checks": [{"for": ["0%: a vacancy of O, with Si"], "about": "Plane-wave PAW DFT, with waves that fade out about a cutoff of 510 eV and end at 561, the one k-point (¼, ¼, ¼) and 0.01 eV of Gaussian smearing. The meta-GGA r²SCAN and the screened hybrid HSE06 each relaxed all the atoms, at a fixed lattice. The learned potential PET-MAD proposed the forms. Each defect is in its lowest held charge, and a group such as OH is whole unless a note says otherwise. A layer's band edges are calculated apart, in the same functional on a k-mesh, and lined up by the potential at its inner atoms. They are the bulk material's, and lack a thin layer's confinement, though a monolayer's are those of the lone sheet. A crystal's have r²SCAN's shift from spin–orbit coupling, which nothing else has, and a glass's lie in the tails of its bands. Against 10 measured activation energies of H₂'s reaction with dangling bonds and of the H's loss, with zero-point terms, HSE06 was 0.35 eV off on average (16% of their size). That missed our marks, but beat predicting no change between like cases. The others' mean misses were: HISS 0.36 eV (17%), r²SCAN 0.39 eV (18%). At the Si and Ge of a channel, its barriers counted from H₂ in the gas were on average 0.33 eV too low (21%), and its energies to free an H atom 0.48 eV too high (18%). Some of the measured barriers count from H₂ dissolved in the oxide, which could move that first error by 0.1 eV (6%) either way. Those are all in Si, SiGe, SiC or SiO₂, and no other material's, passivant's or step's energy was checked. r²SCAN's anharmonic X–H stretches were on average 2.6% from 12 measured ones, some of them on free surfaces. That failed our check, as it did no better between like cases than predicting no change. Against 10 measured levels of dangling bonds at Si and SiC under SiO₂, HSE06 was 0.58 eV off on average (28% of the gap). That failed our check, as it did no better between like cases than predicting no change. On Si its +1/0 levels were on average 0.31 eV too low (28%), and its 0/−1 levels 0.13 eV too high (12%). On SiC those of a C adatom over a second-layer C, which may not be the measured centre, were 2.01 eV too high (62%). Against 46 measured levels of main-group defects in bulk crystals, placed in the middle of such stacks' channels, HSE06 gave a value for 43, and was 0.13 eV off on average (7% of the gap). That missed our marks, but beat predicting no change between like cases. Against 24 measured levels of transition metals placed likewise, HSE06 was 0.18 eV off on average (13% of the gap). That passed our check. Against 9 measured levels in insulators, which are less surely assigned, HSE06 gave a value for 7, and was 0.54 eV off on average (8% of the insulator's calculated gap), mostly too low. That missed our marks, but beat predicting no change between like cases. Against 36 measured valence offsets at insulators, HSE06 was 0.73 eV off on average (36% of their size), mostly too low. That missed our marks, but beat predicting no change between like cases. HSE06's isotropic hyperfine couplings were a median of 22% from 9 measured ones. That missed our marks, but beat predicting no change between like cases. For SiO₂ on Si(001) (model 3), the HSE06 barrier for holes from Si into amorphous SiO₂, as a mean over its interfaces, is 0.69 eV (15%) under the median of 4 laboratories' measurements. For SiO₂ on Si(001) (model 3), the HSE06 barrier for electrons from the valence edge of Si into amorphous SiO₂, as a mean over its interfaces, is 0.55 eV (13%) under the median of 2 laboratories' measurements. On SiO₂ on Si(001) (model 3): The disorder of so small a cell leaves a built-in field of about 0.5 V/nm in the film, in HSE06, which shifts its levels with depth."}, {"for": ["25%: a vacancy of O, with Si₀.₇₅Ge₀.₂₅"], "about": "Plane-wave PAW DFT, with waves that fade out about a cutoff of 510 eV and end at 561, the one k-point (¼, ¼, ¼) and 0.01 eV of Gaussian smearing. The meta-GGA r²SCAN and the screened hybrid HSE06 each relaxed all the atoms, at a fixed lattice. The learned potential PET-MAD proposed the forms. Each defect is in its lowest held charge, and a group such as OH is whole unless a note says otherwise. A layer's band edges are calculated apart, in the same functional on a k-mesh, and lined up by the potential at its inner atoms. They are the bulk material's, and lack a thin layer's confinement, though a monolayer's are those of the lone sheet. A crystal's have r²SCAN's shift from spin–orbit coupling, which nothing else has, and a glass's lie in the tails of its bands. Against 10 measured activation energies of H₂'s reaction with dangling bonds and of the H's loss, with zero-point terms, HSE06 was 0.35 eV off on average (16% of their size). That missed our marks, but beat predicting no change between like cases. The others' mean misses were: HISS 0.36 eV (17%), r²SCAN 0.39 eV (18%). At the Si and Ge of a channel, its barriers counted from H₂ in the gas were on average 0.33 eV too low (21%), and its energies to free an H atom 0.48 eV too high (18%). Some of the measured barriers count from H₂ dissolved in the oxide, which could move that first error by 0.1 eV (6%) either way. Those are all in Si, SiGe, SiC or SiO₂, and no other material's, passivant's or step's energy was checked. r²SCAN's anharmonic X–H stretches were on average 2.6% from 12 measured ones, some of them on free surfaces. That failed our check, as it did no better between like cases than predicting no change. Against 10 measured levels of dangling bonds at Si and SiC under SiO₂, HSE06 was 0.58 eV off on average (28% of the gap). That failed our check, as it did no better between like cases than predicting no change. On Si its +1/0 levels were on average 0.31 eV too low (28%), and its 0/−1 levels 0.13 eV too high (12%). On SiC those of a C adatom over a second-layer C, which may not be the measured centre, were 2.01 eV too high (62%). Against 46 measured levels of main-group defects in bulk crystals, placed in the middle of such stacks' channels, HSE06 gave a value for 43, and was 0.13 eV off on average (7% of the gap). That missed our marks, but beat predicting no change between like cases. Against 24 measured levels of transition metals placed likewise, HSE06 was 0.18 eV off on average (13% of the gap). That passed our check. Against 9 measured levels in insulators, which are less surely assigned, HSE06 gave a value for 7, and was 0.54 eV off on average (8% of the insulator's calculated gap), mostly too low. That missed our marks, but beat predicting no change between like cases. Against 36 measured valence offsets at insulators, HSE06 was 0.73 eV off on average (36% of their size), mostly too low. That missed our marks, but beat predicting no change between like cases. HSE06's isotropic hyperfine couplings were a median of 22% from 9 measured ones. That missed our marks, but beat predicting no change between like cases. On SiO₂ on strained Si₀.₇₅Ge₀.₂₅(001): The disorder of so small a cell leaves a built-in field of about 0.5 V/nm in the film, in HSE06, which shifts its levels with depth. The alloy's order has two planes of pure Si and two of half Ge in turn, which a trend with depth will follow. The three planes beside interface 2 have no Ge."}], "members": [{"member": "0%: a vacancy of O, with Si", "note": "In HSE06 these two charges are never the lowest together. In HSE06's charge +2 the passivant has left the vacancy's neighbours, and bonds only to O174 and O208. That charge's energies and levels are those of the open vacancy with the passivant beside it. In HSE06's charge +1 the passivant has left the vacancy's neighbours, and bonds only to O174 and O208. That charge's energies and levels are those of the open vacancy with the passivant beside it. Bare: In charge 0 the atoms ended in different forms in HSE06 and r²SCAN, so part of their difference is one of structure.", "HSE06": -2.83, "HISS": -2.99, "TASK": -3.93, "r²SCAN": -3.15}, {"member": "25%: a vacancy of O, with Si₀.₇₅Ge₀.₂₅", "note": "In HSE06 these two charges are never the lowest together. In HSE06's charge +2 the passivant has left the vacancy's neighbours, and bonds only to O174 and O208. That charge's energies and levels are those of the open vacancy with the passivant beside it. In HSE06's charge +1 the passivant has left the vacancy's neighbours, and bonds only to O174 and O208. That charge's energies and levels are those of the open vacancy with the passivant beside it.", "HSE06": -3.13, "HISS": -3.33, "TASK": -4.25, "r²SCAN": -3.43}], "agreement": {"margin": 0.05, "HISS against HSE06": {"on_each_member's_sign": {"agree": 2, "disagree": 0}, "on_each_pair's_order": {"agree": 1, "disagree": 0}, "mean_difference": -0.18, "mean_absolute_difference_as_percent_of_the_mean_size": 6.0, "mean_absolute_difference_in_changes_between_members_as_percent_of_their_mean_size": 13.3}, "TASK against HSE06": {"on_each_member's_sign": {"agree": 2, "disagree": 0}, "on_each_pair's_order": {"agree": 1, "disagree": 0}, "mean_difference": -1.11, "mean_absolute_difference_as_percent_of_the_mean_size": 37.2, "mean_absolute_difference_in_changes_between_members_as_percent_of_their_mean_size": 6.7}, "r²SCAN against HSE06": {"on_each_member's_sign": {"agree": 2, "disagree": 0}, "on_each_pair's_order": {"agree": 1, "disagree": 0}, "mean_difference": -0.31, "mean_absolute_difference_as_percent_of_the_mean_size": 10.4, "mean_absolute_difference_in_changes_between_members_as_percent_of_their_mean_size": 6.7}}}]}